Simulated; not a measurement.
{"formula": "V2CrB2", "space_group": "P4/mbm", "property": "plasma frequency and Fermi velocity", "method": {"name": "r²SCAN", "program": "The DFT code and BoltzTraP2 26.3.1", "known_error": "In our tests on 28 metals, its plasma frequencies missed the measured ones by 13% in the median and were mostly too high, most of all in the magnets Fe and FeSn, at 1.7 and 2.6 times the measured."}, "notes": ["BoltzTraP2 interpolated the bands from 518 irreducible k-points. The sums over the Fermi surface are at 300 K, without spin–orbit coupling. The plasma frequency is Drude's, unscreened. All electrons are taken to have one mean free path λ, which isn't calculated. Correlations that make electrons heavier are left out.", "These are the figures of the magnetic order that is given, and can change much with that order.", "The remaining notes are on the crystal's structure and ground state.", "r²SCAN puts the magnetic metals Cr, Fe and Co too low in energy beside many of their compounds, so one that has been made can seem unstable, most of all where that element is among its competing phases."], "caution": "The crystal's structure or ground state is in some doubt; see the notes after the results.", "structure": {"cell": {"a": 5.618, "c": 2.991}, "sites": [["V", "4g", 0.1786, 0.6786, 0], ["Cr", "2b", 0, 0, 0.5], ["B", "4h", 0.3872, 0.8872, 0.5]], "relaxed_in": "r²SCAN", "starting_structure": "a calculated one from the Alexandria database"}, "values": {"plasma_frequency_eV": 2.99, "rms_fermi_velocity_1e5_m_per_s": 3.41, "resistivity_times_mean_free_path_1e-16_ohm_m2": 20.5, "lowest_plasma_frequency_eV": 2.93, "highest_plasma_frequency_eV": 3.11, "resistivity_times_mean_free_path_along_best_axis_1e-16_ohm_m2": 18.9, "resistivity_times_mean_free_path_along_worst_axis_1e-16_ohm_m2": 21.4, "spin_polarisation_of_current_percent": -33}, "ground_state": {"method": "r²SCAN", "program": "dft", "energy_above_hull_meV_per_atom": 20, "magnetic_order": "ferrimagnetic"}, "notes_on_the_results": {"notes": ["The plasma frequency is 2.93 eV in the ab plane and 3.11 along c, with a root mean square of 2.99.", "The resistivity times λ is 21.4 × 10⁻¹⁶ Ω m² in the ab plane and 18.9 along c, with a harmonic mean of 20.5.", "The mean plasma frequency is 1.73 eV for the majority spin and 2.44 eV for the minority spin, which add in squares. In these sums the two spins have 0.09 and 0.19 states per eV and atom, with root-mean-square velocities of 3.52 and 3.36 × 10⁵ m/s. With one relaxation time, the current's spin polarisation is 33%, in favour of the minority spin.", "The remaining notes are on the crystal's structure and ground state.", "DFT often gives a metal weak moments that the real one lacks, so this one's may not be real."]}, "run_times": {"this_property": ["r²SCAN single point with band energies, 5 runs (10 atoms, 980 k-points, spin-polarised): from 13 s (bands at 90 k-points) to 19 s (bands at 518 k-points) on 16 vCPUs, summing to 83 s.", "BoltzTraP2, band interpolation and Boltzmann transport, 3 runs (10 atoms): from 8 s (13 bands, 216 irreducible k-points) to 12 s (14 bands, 90 irreducible k-points) on 4 vCPUs (Intel Xeon), summing to 31 s.", "Together these used 24 vCPU-minutes."]}}